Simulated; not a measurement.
{"formula": "Tl3CeSb3Se8", "space_group": "R-3m", "property": "Mössbauer parameters", "of": {"nucleus": "121Sb"}, "method": {"name": "r²SCAN+rVV10", "program": "dft", "known_error": "In our tests its isomer shifts missed 16 measured ones by 0.5 mm/s on average, and its quadrupole couplings missed 83 measured ones of various elements, three of them Sb's, by 10% in the median."}, "notes": ["The parameters are for atoms at rest. Velocities are for the γ ray of 37.13 keV. The coupling is eQVzz, for the ground level's tabulated quadrupole moment Q of −543 mb (Stone, IAEA, INDC(NDS)-0833, 2021).", "The isomer shift is against InSb, from the density at the nucleus by a straight line that is fitted to the measured shifts of 16 sites. In our tests that line put InSb itself at +0.47 mm/s, and not at zero. How well it ranks similar crystals hasn't been tested.", "Spin–orbit coupling is left out, which can move the gradients at and beside Tl, Ce and Sb. In our tests it moved some heavy elements' by next to nothing, and Bi's in Bi₂Se₃ by over half.", "The remaining notes are on the crystal's structure and ground state.", "r²SCAN leaves the 4f electron of trivalent Ce at the Fermi level, which can make an insulator a metal. A partly filled 4f shell has several states in r²SCAN, and a calculation can end in one that is up to 0.1 eV per atom above the lowest."], "caution": "The crystal's structure or ground state is in some doubt; see the notes after the results.", "values": {"sites": {"Sb": {"isomer_shift_mm_per_s": -7.73, "quadrupole_coupling_mm_per_s": -1.11, "Vzz_1e21_V_per_m2": 2.53, "asymmetry": 0.31, "Vzz_axis": "at right angles to c"}}}, "structure": {"cell": {"a": 8.3, "c": 22.568}, "sites": [["Tl", "9d", 0.5, 0, 0.5], ["Ce", "3a", 0, 0, 0], ["Sb", "9e", 0.5, 0, 0], ["Se", "6c", 0, 0, 0.2619], ["Se", "18h", 0.1667, 0.8333, 0.0701]], "relaxed_in": "r²SCAN+rVV10", "starting_structure": "a calculated one from the Alexandria database"}, "ground_state": {"method": "r²SCAN+rVV10", "program": "dft", "energy_above_hull_meV_per_atom": 37, "magnetic_order": "none"}, "notes_on_the_results": {"notes": ["By Löwdin's projections, Sb's valence shell holds 1.93 s and 2.39 p electrons, of which the p orbital along the axis of Vzz holds 0.78 electrons, and the two across it 0.80 each on average. These counts move charge from anions to cations, so they compare only between sites with like neighbours, and to about 0.03 electron. In our tests an imbalance of under 0.2 electron followed the gradient poorly. In a few test crystals an s electron was worth about −19 mm/s of shift, and a p electron +1.", "The remaining notes are on the crystal's structure and ground state.", "In r²SCAN+rVV10, a gap as narrow as this crystal's is often half the real one, or less.", "Spin–orbit coupling takes the ground state's density of states at the Fermi level from 0.00 to 0.21 per eV per atom."]}, "run_times": {"this_property": ["r²SCAN+rVV10 single point with electric field gradients, 2 runs (15 atoms): 61 s (6×6×6 k-mesh) and 99 s (448 k-points) on 16 vCPUs (Intel Xeon).", "r²SCAN+rVV10 single point (15 atoms, 6×6×6 k-mesh): 72 s on 16 vCPUs (Intel Xeon).", "Together these used 62 vCPU-minutes."]}}